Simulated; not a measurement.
{"formula": "SrTcF6", "space_group": "R-3", "property": "band gap", "method": {"name": "HSE06, without phonons or spin–orbit coupling", "program": "dft", "known_error": "In our one test on a magnet of a 4d or 5d metal HSE06's gap was about 2 eV wider than the measured one, and in 44 magnetic insulators of 3d metals it missed by 0.7 eV on average."}, "notes": ["The least direct gap is taken within one spin.", "Excitations within a partly filled d shell can absorb light far below this gap.", "Coordinates of k are in the reciprocal axes of the conventional cell.", "The remaining notes are on the crystal's structure and ground state.", "r²SCAN can choose the wrong magnetic order, or give one to a crystal that really has none."], "caution": "The crystal's structure or ground state is in some doubt; see the notes after the results.", "values": {"band_gap_eV": 4.33, "gap_type": "between opposite spins", "valence_top_at": "zone-boundary point k = (0.5, 0.5, 0)", "conduction_bottom_at": "zone-boundary point k = (0.5, 0.5, 0)", "least_direct_gap_eV": 5.85, "least_direct_gap_at": "zone-boundary point k = (0.5, 0.5, 0)"}, "structure": {"cell": {"a": 7.131, "c": 7.048}, "sites": [["Sr", "3a", 0, 0, 0], ["Tc", "3b", 0, 0, 0.5], ["F", "18f", 0.0689, 0.2375, 0.6729]], "relaxed_in": "r²SCAN", "starting_structure": "a guess, made by putting other elements into another crystal's structure, and relaxing or resizing it with learned potentials"}, "ground_state": {"method": "r²SCAN", "program": "dft", "energy_above_hull_meV_per_atom": 0, "band_gap_eV": 2.73, "magnetic_order": "ferromagnetic", "kind_of_order_is_decided_in_this_method": false}, "notes_on_the_results": {"notes": ["The valence top is in the majority spin, and the conduction bottom in the other.", "The remaining notes are on the crystal's structure and ground state.", "The magnetic order is undecided, since the lowest states are too close to rank with confidence.", "The gap depends on the order: in r²SCAN and on the same k-points, another state, with opposed spins and no net moment, has a gap that is 0.18 eV wider."]}, "run_times": {"this_property": ["HSE06 single point with band energies (8 atoms, 81 k-points, bands at 5 k-points, spin-polarised): 23 s on 16 vCPUs (Intel Xeon)."]}}